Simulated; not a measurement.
{"defect": "interstitial O", "place": "0.0 Å into the amorphous HfO₂ from interface 1, amorphous In₂O₃ under amorphous HfO₂", "stack": "amorphous HfO₂ on amorphous In₂O₃", "series": ["interstitial O in a stack of amorphous HfO₂ on amorphous In₂O₃, by its depth at interface 1, amorphous In₂O₃ under amorphous HfO₂"], "model": "The clean cell has 250 atoms and is 11.0 × 11.0 Å in the plane. It repeats 14 Å of amorphous In₂O₃ and 12 Å of amorphous HfO₂, with no vacuum. The periodic stack has 14 Å of amorphous In₂O₃ and 12 Å of amorphous HfO₂, with two abrupt interfaces and no hydrogen. Both glasses were melted and quenched together, with walls to keep their cations from mixing, on the learned potential NEP89, and then annealed on the learned potential PET-MAD, while a restraint kept the layers from polarising along the normal. This one was chosen from 8 that r²SCAN relaxed, by their energies, gaps, built-in fields and odd coordinations. r²SCAN aged it by keeping whichever of 420 local disturbances lowered it without ordering the glass further, and relaxed its atoms and its period at a fixed area. It is one model of many possible local structures.", "method": "Plane-wave PAW DFT in our DFT code, with waves that fade out about a cutoff of 510 eV and end at 561, the one k-point (¼, ¼, ¼) and 0.01 eV of Gaussian smearing. The meta-GGA r²SCAN and the screened hybrid HSE06 each relaxed all the atoms, at a fixed lattice. The learned potential PET-MAD, which knows no charge, relaxed 110 starts near this site and proposed 32 forms. Rough neutral single points, and then the relaxed states' orbitals, suggested which charges could be stable with the Fermi level between about -0.3 and 3.7 eV on HSE06's scale below. No charge past ±4 was tried, nor past ±2 in a cell that differs from the clean one only by an O atom or an added H. r²SCAN relaxed the likeliest forms, and some that were built by rule, with the charge +2, +1, 0, −1 or −2. In each charge that it held, it also relaxed any new form among the lowest two that another learned potential found from those forms and 32 or more distortions. That search had two rounds, whose starts and forms are counted together, repeats included. The second had more and other distortions, and handed up to twice as many forms to r²SCAN. HSE06 relaxed the lowest of them and further starts, with the charge +2, +1, 0, −1 or −2. Each charge's lowest state was then solved again, in every functional, with a free spin and a search for lower electronic states. A charge counts only if it stays at the defect. Its periodic images are removed by this study's own solution of Komsa and Pasquarello's model, with a Gaussian charge and a fitted dipole between layers of calculated permittivity, lined up at the far atoms. As a check, HSE06 relaxed each state again in a cell of twice the area, without that search. A layer's band edges are calculated apart, in the same functional on a k-mesh, and lined up by the potential at its inner atoms. They are the bulk material's, and lack a thin layer's confinement, though a monolayer's are those of the lone sheet. A crystal's have r²SCAN's shift from spin–orbit coupling, which nothing else has, and a glass's lie in the tails of its bands. No energy has vibrations or temperature.", "known_errors": "Against 10 measured levels of dangling bonds at Si and SiC under SiO₂, HSE06 was 0.58 eV off on average (28% of the gap). That failed our check, as it did no better between like cases than predicting no change. On Si its +1/0 levels were on average 0.31 eV too low (28%), and its 0/−1 levels 0.13 eV too high (12%). On SiC those of a C adatom over a second-layer C, which may not be the measured centre, were 2.01 eV too high (62%). Against 46 measured levels of main-group defects in bulk crystals, placed in the middle of such stacks' channels, HSE06 gave a value for 43, and was 0.13 eV off on average (7% of the gap). That missed our marks, but beat predicting no change between like cases. Against 24 measured levels of transition metals placed likewise, HSE06 was 0.18 eV off on average (13% of the gap). That passed our check. Against 9 measured levels in insulators, which are less surely assigned, HSE06 gave a value for 7, and was 0.54 eV off on average (8% of the insulator's calculated gap), mostly too low. That missed our marks, but beat predicting no change between like cases. Against 36 measured valence offsets at insulators, HSE06 was 0.73 eV off on average (36% of their size), mostly too low. That missed our marks, but beat predicting no change between like cases. HSE06's isotropic hyperfine couplings were a median of 22% from 9 measured ones. That missed our marks, but beat predicting no change between like cases. A 4×4 k-mesh moved r²SCAN's formation energies of seven defects by up to 0.03 eV (about 1%) in a stack on Si that is 12 Å wide, and a Si vacancy's by 0.18 eV (about 5%) in one of 11 Å. The search for forms had one round unless the method says two, and it can miss a lower one, above all in a glass. After one round, a harder search put some charge over 0.1 eV lower in r²SCAN in 18 of 70 random defects, by 0.55 eV on average (19% of those formation energies) and up to 1.3. After two, a third round did so in 8 of 50 others, by 0.47 eV on average (23% of those formation energies) and up to 1.0. A state with fewer than two unpaired electrons had our DFT code's light search for lower electronic states, and its standard one lowered none of 180 such states. In 139 defects, VASP's r²SCAN levels on the same structures differed by 0.02 eV on average (0.8% of the first layer's HSE06 gap).", "notes": ["In charge 0 the atoms ended in different forms in HSE06 and r²SCAN, so part of their difference is one of structure.", "In HSE06's charge +2 two separate pairs of anions have bonded to each other (O89–O191 and O126–O225). A neutral interstitial makes one such peroxide, and the second takes the two holes. A level that makes it may be the stack's own, and the search reaches it beside only some defects.", "In HSE06's charge +2, 0, −1 and −2 the added atom has displaced one of the stack's own, which leaves O89 or O116 as the interstitial. ", "A cell of twice the area moves HSE06's energy of charge 0 by -0.22 eV, so the values aren't converged to better than that.", "In a cell of twice the area, charge 0, −1 and −2 relaxed to other bonds, which is part of its change there.", "In HSE06's charge +1 the atoms that have moved or rebonded reach nearly or right across the cell, so that form may need its own periodic images. ", "A level within about 1 eV of an edge of amorphous In₂O₃ may be that of a carrier which the glass traps by itself, beside the defect.", "In charge +1 it lies 1.0 Å into the amorphous In₂O₃ from interface 1, amorphous In₂O₃ under amorphous HfO₂.", "In charge −1 it lies 2.0 Å into the amorphous HfO₂ from interface 1, amorphous In₂O₃ under amorphous HfO₂.", "In charge −2 it lies 1.9 Å into the amorphous HfO₂ from interface 1, amorphous In₂O₃ under amorphous HfO₂.", "At a level outside the gap of amorphous In₂O₃, one of the two charges would in time give its carrier to those bands. It stays at the defect here, since this thin cell's gap is wider or its own atoms hold it."], "conventions": "Edges, levels and orbitals count from each functional's own valence edge of amorphous In₂O₃, where that layer comes nearest to the defect. A formation energy has the Fermi level there, and exchanges atoms with O₂ molecules. Atoms keep their numbers in the clean stack. The near atoms' places count from the defect's centre, with z across the layers. Each is at its periodic image nearest that, so a bond may cross the cell's edge. An IAO charge is an atom's charge in our DFT code's intrinsic atomic orbitals. A distortion includes any shift of whole layers against each other, which so small a cell can exaggerate.", "band_edges_eV": {"HSE06": {"amorphous In₂O₃": {"valence": 0.0, "conduction": 2.04}, "amorphous HfO₂": {"valence": -0.28, "conduction": 5.27}}, "HISS": {"amorphous In₂O₃": {"valence": 0.0, "conduction": 2.96}, "amorphous HfO₂": {"valence": -0.3, "conduction": 6.05}}, "TASK": {"amorphous In₂O₃": {"valence": 0.0, "conduction": 2.02}, "amorphous HfO₂": {"valence": -0.28, "conduction": 5.04}}, "r²SCAN": {"amorphous In₂O₃": {"valence": 0.0, "conduction": 1.12}, "amorphous HfO₂": {"valence": -0.28, "conduction": 4.17}}}, "lowest held charges as the Fermi level rises through the gap of amorphous In₂O₃": {"HSE06": ["+2", "0", "−2"], "HISS": ["+2", "0", "−2"], "TASK": ["+2", "0", "−2"], "r²SCAN": ["+2", "0", "−2"]}, "charge_transition_levels": [{"charges": "+2/+1", "eV": {"r²SCAN": 0.78}, "against amorphous In₂O₃": {"in the gap": ["HSE06", "HISS", "TASK", "r²SCAN"]}, "in_HSE06": {"both_charges_can_be_the_lowest": false, "mass_weighted_distortion_angstrom_root_u": 18.8, "note": "The two charges differ in their bonds, so the distortion and any relaxation energy include that rebonding, which may have a barrier.", "from the edges of amorphous In₂O₃, eV": {"under_conduction": 0.27}, "from the edges of amorphous HfO₂, eV": {"over_valence": 2.04, "under_conduction": 3.51}, "at the fixed atoms of charge +1": {"vertical_level_eV": -0.05, "relaxation_energy_eV": 1.81}}}, {"charges": "+2/0", "eV": {"HSE06": 1.23, "HISS": 1.67, "TASK": 0.37, "r²SCAN": 0.44}, "against amorphous In₂O₃": {"in the gap": ["HSE06", "HISS", "TASK", "r²SCAN"]}, "in_HSE06": {"both_charges_can_be_the_lowest": true, "mass_weighted_distortion_angstrom_root_u": 12.7, "note": "The two charges differ in their bonds, so the distortion and any relaxation energy include that rebonding, which may have a barrier.", "from the edges of amorphous In₂O₃, eV": {"over_valence": 1.23, "under_conduction": 0.81}, "from the edges of amorphous HfO₂, eV": {"over_valence": 1.51, "under_conduction": 4.04}, "eV in a cell of twice the area": 1.05}}, {"charges": "+1/0", "against amorphous In₂O₃": {"in the gap": ["HSE06", "HISS", "TASK", "r²SCAN"]}, "in_HSE06": {"both_charges_can_be_the_lowest": false, "mass_weighted_distortion_angstrom_root_u": 14.7, "note": "The two charges differ in their bonds, so the distortion and any relaxation energy include that rebonding, which may have a barrier.", "from the edges of amorphous In₂O₃, eV": {"under_conduction": 1.34}, "from the edges of amorphous HfO₂, eV": {"over_valence": 0.98, "under_conduction": 4.58}, "at the fixed atoms of charge +1": {"vertical_level_eV": 2.86, "relaxation_energy_eV": 2.16}, "at the fixed atoms of charge 0": {"vertical_level_eV": 0.0}}}, {"charges": "0/−1", "eV": {"HSE06": 2.19, "HISS": 2.81, "TASK": 1.07, "r²SCAN": 1.07}, "against amorphous In₂O₃": {"over the conduction edge": ["HSE06"], "in the gap": ["HISS", "TASK", "r²SCAN"]}, "in_HSE06": {"both_charges_can_be_the_lowest": false, "mass_weighted_distortion_angstrom_root_u": 27.3, "note": "The two charges differ in their bonds, so the distortion and any relaxation energy include that rebonding, which may have a barrier.", "from the edges of amorphous In₂O₃, eV": {"over_valence": 2.19, "under_conduction": -0.15}, "from the edges of amorphous HfO₂, eV": {"over_valence": 2.47, "under_conduction": 3.09}, "eV in a cell of twice the area": 2.37}}, {"charges": "0/−2", "eV": {"HISS": 2.25, "TASK": 0.79, "r²SCAN": 0.85}, "against amorphous In₂O₃": {"in the gap": ["HSE06", "HISS", "TASK", "r²SCAN"]}, "in_HSE06": {"both_charges_can_be_the_lowest": true, "mass_weighted_distortion_angstrom_root_u": 30.2, "note": "The two charges differ in their bonds, so the distortion and any relaxation energy include that rebonding, which may have a barrier.", "from the edges of amorphous In₂O₃, eV": {"under_conduction": 0.31}, "from the edges of amorphous HfO₂, eV": {"over_valence": 2.0, "under_conduction": 3.55}, "eV in a cell of twice the area": 1.86}}, {"charges": "−1/−2", "eV": {"HSE06": 1.26, "HISS": 1.68, "TASK": 0.52, "r²SCAN": 0.63}, "against amorphous In₂O₃": {"in the gap": ["HSE06", "HISS", "TASK", "r²SCAN"]}, "in_HSE06": {"both_charges_can_be_the_lowest": false, "mass_weighted_distortion_angstrom_root_u": 8.8, "note": "The two charges differ in their bonds, so the distortion and any relaxation energy include that rebonding, which may have a barrier.", "from the edges of amorphous In₂O₃, eV": {"over_valence": 1.26, "under_conduction": 0.78}, "from the edges of amorphous HfO₂, eV": {"over_valence": 1.54, "under_conduction": 4.01}, "at the fixed atoms of charge −1": {"vertical_level_eV": 2.79, "relaxation_energy_eV": 1.53}, "at the fixed atoms of charge −2": {"vertical_level_eV": 0.09, "relaxation_energy_eV": 1.17}, "eV in a cell of twice the area": 1.36}}], "U = E(q+1) + E(q−1) − 2E(q), in eV, by q": {"0": {"r²SCAN": 0.97}, "−1": {"HSE06": -0.93, "HISS": -1.13, "TASK": -0.55, "r²SCAN": -0.45}}, "charge_states": [{"charge": "+2", "formation_energy_eV": {"HSE06": -1.66, "HISS": -2.75, "r²SCAN": -0.08}, "in_HSE06": {"net_spin_moment_mu_B": 0, "atoms": [{"atom": "O251", "bonds_angstrom": {"Hf142": 2.024, "In38": 2.038, "In21": 2.223}, "bond_angles_degrees": [106.6, 110.9, 125.5], "iao_charge": -0.8}, {"atom": "In1", "bonds_angstrom": {"O90": 2.075, "O57": 2.081, "O115": 2.125, "O70": 2.152, "O91": 2.396}, "iao_charge": 1.22, "iao_charge_in_the_clean_stack": 1.2}, {"atom": "O225", "bonds_angstrom": {"O126": 1.459, "In17": 2.185, "In21": 2.257}, "bond_angles_degrees": [97.4, 113.6, 120.1], "iao_charge": -0.43, "iao_charge_in_the_clean_stack": -0.82}, {"atom": "In2", "bonds_angstrom": {"O54": 2.103, "O67": 2.126, "O223": 2.139, "O73": 2.246, "O216": 2.282, "O122": 2.364}, "iao_charge": 1.26, "iao_charge_in_the_clean_stack": 1.25}, {"atom": "O79", "bonds_angstrom": {"In8": 2.093, "In48": 2.102, "In4": 2.137}, "bond_angles_degrees": [100.9, 103.8, 131.3], "iao_charge": -0.82, "iao_charge_in_the_clean_stack": -0.79}, {"atom": "In8", "bonds_angstrom": {"O79": 2.093, "O112": 2.156, "O57": 2.199, "O64": 2.235, "O96": 2.406, "O115": 2.448}, "iao_charge": 1.24, "iao_charge_in_the_clean_stack": 1.21}, {"atom": "O239", "bonds_angstrom": {"In11": 2.061, "In44": 2.112, "In5": 2.123}, "bond_angles_degrees": [94.5, 121.2, 124.7], "iao_charge": -0.83, "iao_charge_in_the_clean_stack": -0.82}, {"atom": "In13", "bonds_angstrom": {"O60": 2.049, "O185": 2.072, "O84": 2.073, "O56": 2.099, "O174": 2.164}, "iao_charge": 1.18, "iao_charge_in_the_clean_stack": 1.19}], "new_bonds_angstrom": {"In2–O216": 2.28, "In8–O64": 2.23, "In13–O174": 2.16, "In17–O57": 2.34, "In21–O251": 2.22, "In35–O101": 2.47, "In38–O251": 2.04, "In48–O122": 2.36, "O89–Hf145": 2.07, "O89–O191": 1.48, "O126–O225": 1.46, "Hf142–O251": 2.02}, "broken_bonds_angstrom": {"In1–O225": 2.87, "In2–O79": 3.18, "In8–O239": 3.13, "In13–O90": 2.88, "In17–O126": 2.78, "In21–O89": 5.19, "In46–O225": 3.81, "O89–Hf142": 3.54, "O129–Hf131": 3.07}, "largest_move_of_a_host_atom_angstrom": {"within 5 Å": 3.09, "beyond": 0.76}, "included_correction_for_periodic_images_eV": 0.14, "near_atoms_angstrom": {"O251": [0.02, 0.02, 0.03], "In38": [-1.37, -1.46, -0.2], "Hf142": [0.93, 0.52], "In21": [-0.79, 1.82, -1.0], "O113": [-0.6, 2.49, 1.05], "O225": [-2.68, 0.73, -0.44], "O126": [-2.69, 0.22, 0.92], "O130": [1.21, 2.25], "O104": [-0.67, 0.61, -2.8], "O116": [2.71, -0.31, 1.13], "O55": [-0.96, 0.22, 2.81], "O89": [0.06, -2.85, 1.11], "O191": [-1.28, -2.56, 1.66], "In44": [1.42, 0.72, -2.91], "O173": [-0.92, -2.63, -1.8], "O250": [2.15], "O202": [2.26, -2.51], "In5": [1.04, -2.89, -2.25], "O112": [3.34, -1.8], "O90": [-3.44, -2.07, -0.31], "O239": [1.85, -1.29, -3.39], "In1": [-4.25, -1.12, -1.97], "In17": [-4.58, 1.81, -0.35], "O70": [-3.03, -1.52, -3.69], "O91": [-5.31, -0.09, -0.08], "O60": [4.77, -2.15, 0.93], "O96": [2.56, 1.55, -4.46], "O57": [-4.69, 0.85, -2.48], "O56": [-4.08, -3.22, 2.07], "O115": [4.78, -2.46], "In8": [4.48, 0.38, -3.61], "In11": [1.44, -2.18, -5.21], "O84": [4.49, -4.41, -1.07], "In13": [-5.38, -3.99, 0.62], "O185": [-4.32, 5.29, 0.17], "O174": [4.26, -5.41, 1.52], "In4": [-4.24, -2.05, -5.54], "O64": [5.21, 2.29, -4.52], "O223": [2.06, -1.15, -6.9], "O79": [5.3, -5.31], "In48": [-4.82, 1.15, -6.25], "O73": [1.69, -7.72], "In2": [3.48, 0.13, -7.84], "O67": [4.58, 1.89, -7.38], "O122": [-5.2, -0.18, -8.17], "O54": [3.62, -1.62, -9.0], "O216": [3.59, 1.04, -9.94]}}, "change of HSE06's formation energy in a cell of twice the area, eV": 0.14, "higher_forms_without_the_electronic_search": {"HSE06": [{"eV_higher": 0.76, "net_spin_moment_mu_B": 2, "new_bonds_angstrom": {"In2–O216": 2.29, "In13–O174": 2.31, "In17–O57": 2.28, "In35–O101": 2.48, "In38–O126": 2.25, "In38–O225": 2.48, "In44–O251": 2.47, "In48–O122": 2.33, "O89–O251": 1.31}, "broken_bonds_angstrom": {"In1–O225": 2.72, "In2–O79": 3.13, "In8–O115": 2.54, "In8–O239": 3.14, "In17–O126": 2.85, "In21–O89": 2.7, "In24–O174": 2.66, "In46–O225": 3.63, "O129–Hf147": 3.13}}], "r²SCAN": [{"eV_higher": 0.25, "net_spin_moment_mu_B": 0, "new_bonds_angstrom": {"In2–O216": 2.3, "In8–O64": 2.25, "In13–O174": 2.27, "In17–O57": 2.3, "In21–O251": 2.27, "In35–O101": 2.42, "In48–O122": 2.39, "O89–O251": 1.46, "O126–O225": 1.5, "Hf142–O251": 2.18}, "broken_bonds_angstrom": {"In1–O225": 2.76, "In2–O79": 3.1, "In8–O239": 3.11, "In17–O126": 2.86, "In21–O89": 3.26, "In46–O225": 3.87, "O129–Hf131": 2.99}}, {"eV_higher": 0.29, "net_spin_moment_mu_B": 0, "new_bonds_angstrom": {"In2–O216": 2.3, "In13–O174": 2.22, "In17–O57": 2.34, "In18–O89": 2.32, "In21–O251": 2.25, "In29–O89": 2.32, "In35–O101": 2.43, "In38–O251": 2.05, "In48–O122": 2.4, "O116–Hf144": 2.74, "Hf139–O250": 2.38, "Hf142–O251": 2.05}, "broken_bonds_angstrom": {"In1–O225": 2.71, "In2–O79": 3.1, "In8–O239": 3.09, "In13–O90": 2.63, "In17–O126": 2.83, "In18–O116": 3.46, "In21–O89": 4.22, "In38–O89": 4.53, "In46–O225": 3.79, "O129–Hf131": 3.04}}, {"eV_higher": 0.45, "net_spin_moment_mu_B": 2, "new_bonds_angstrom": {"In2–O216": 2.31, "In8–O64": 2.27, "In13–O174": 2.36, "In17–O57": 2.3, "In35–O101": 2.43, "In38–O225": 2.41, "In44–O251": 2.43, "In48–O122": 2.37, "O89–O251": 1.36}, "broken_bonds_angstrom": {"In1–O225": 2.63, "In2–O79": 3.02, "In8–O239": 3.1, "In17–O126": 2.86, "In21–O89": 2.62, "In46–O225": 3.62, "O129–Hf147": 3.04}}, {"eV_higher": 0.53, "net_spin_moment_mu_B": 0, "new_bonds_angstrom": {"In2–O216": 2.33, "In8–O64": 2.28, "In17–O57": 2.36, "In38–O225": 2.31, "In48–O122": 2.39, "O89–O251": 1.42, "O202–O251": 1.45}, "broken_bonds_angstrom": {"In2–O79": 2.98, "In8–O115": 2.56, "In8–O239": 3.15, "In17–O126": 2.8, "In21–O89": 2.67, "In24–O202": 3.02, "In46–O225": 3.48, "O129–Hf147": 2.94}}, {"eV_higher": 0.77, "net_spin_moment_mu_B": 0, "new_bonds_angstrom": {"In2–O216": 2.3, "In8–O64": 2.25, "In13–O174": 2.27, "In17–O57": 2.33, "In38–O251": 2.11, "In44–O89": 2.45, "In48–O122": 2.38, "O126–O225": 1.5, "Hf139–O250": 2.66, "Hf142–O251": 2.05}, "broken_bonds_angstrom": {"In1–O225": 2.75, "In2–O79": 3.12, "In8–O239": 3.1, "In17–O126": 2.87, "In46–O225": 3.81, "O89–Hf142": 3.18}}]}}, {"charge": "+1", "in_HSE06": {"net_spin_moment_mu_B": 1, "atoms": [{"atom": "O251", "bonds_angstrom": {"O89": 1.308, "In38": 2.178, "Hf142": 2.22}, "bond_angles_degrees": [109.6, 120.7, 126.9], "iao_charge": -0.27}, {"atom": "O89", "bonds_angstrom": {"O251": 1.308, "In44": 2.464}, "bond_angles_degrees": [129.1], "iao_charge": -0.13, "iao_charge_in_the_clean_stack": -0.8}, {"atom": "In2", "bonds_angstrom": {"O54": 2.098, "O67": 2.118, "O223": 2.139, "O73": 2.238, "O216": 2.32, "O122": 2.365}, "iao_charge": 1.26, "iao_charge_in_the_clean_stack": 1.25}, {"atom": "O79", "bonds_angstrom": {"In8": 2.086, "In48": 2.11, "In4": 2.145}, "bond_angles_degrees": [99.7, 104.0, 128.7], "iao_charge": -0.82, "iao_charge_in_the_clean_stack": -0.79}, {"atom": "In8", "bonds_angstrom": {"O79": 2.086, "O57": 2.116, "O112": 2.147, "O64": 2.279, "O96": 2.351}, "iao_charge": 1.24, "iao_charge_in_the_clean_stack": 1.21}, {"atom": "O115", "bonds_angstrom": {"In1": 2.165, "In18": 2.191, "In7": 2.219}, "bond_angles_degrees": [96.4, 111.4, 132.5], "iao_charge": -0.81, "iao_charge_in_the_clean_stack": -0.81}, {"atom": "O239", "bonds_angstrom": {"In11": 2.043, "In44": 2.14, "In5": 2.149}, "bond_angles_degrees": [96.4, 118.6, 123.8], "iao_charge": -0.84, "iao_charge_in_the_clean_stack": -0.82}, {"atom": "In17", "bonds_angstrom": {"O91": 2.049, "O203": 2.131, "O225": 2.2, "O120": 2.202, "O102": 2.284, "O57": 2.34}, "iao_charge": 1.21, "iao_charge_in_the_clean_stack": 1.19}], "new_bonds_angstrom": {"In2–O216": 2.32, "In8–O64": 2.28, "In13–O174": 2.38, "In17–O57": 2.34, "In38–O126": 2.26, "In38–O225": 2.34, "In38–O251": 2.18, "In44–O89": 2.46, "In48–O122": 2.36, "O89–O251": 1.31, "Hf142–O251": 2.22}, "broken_bonds_angstrom": {"In2–O79": 3.06, "In8–O115": 2.52, "In8–O239": 3.12, "In17–O126": 2.77, "In21–O89": 3.06, "In38–O89": 2.89, "In46–O225": 3.47, "O89–Hf142": 3.1, "O129–Hf147": 3.1}, "largest_move_of_a_host_atom_angstrom": {"within 5 Å": 1.54, "beyond": 0.63}, "hirshfeld_spins": {"O89": 0.57, "O251": 0.27}, "hyperfine_couplings_MHz": [{"atom": "O89", "isotope": "O-17", "isotropic": -61.4, "principal_values": [-279.7, 46.8, 48.8]}, {"atom": "O251", "isotope": "O-17", "isotropic": -30.0, "principal_values": [-132.7, 19.4, 23.3]}, {"atom": "In44", "isotope": "In-115", "isotropic": -57.8, "principal_values": [-60.9, -60.5, -52.0]}, {"atom": "O202", "isotope": "O-17", "isotropic": -26.4, "principal_values": [-54.1, -12.7, -12.3]}], "localised_orbitals": [{"eV": 2.46, "spin": "down", "filling": 0.0, "share_on_the_near_atoms": 0.94, "largest_shares": {"O89": 0.52, "O251": 0.25}}], "included_correction_for_periodic_images_eV": 0.02, "near_atoms_angstrom": {"O251": [-0.27, 0.06], "O89": [0.87, -0.61, -0.95], "Hf142": [0.95, 0.75, 1.84], "In38": [-1.4], "In21": [-0.91, 1.87, -1.26], "O113": [-0.48, 2.25], "O225": [-2.49, 0.54, -1.11], "O130": [1.18, 2.18, -1.36], "O116": [2.66, -0.14, 1.07], "O55": [-0.85, 0.19, 2.83], "O191": [-0.94, -2.66, 1.5], "O126": [-2.91, -0.02, 1.33], "O104": [-0.53, 0.79, -3.07], "O173": [-1.05, -2.58, -1.68], "In44": [1.5, 0.72, -2.93], "O202": [2.27, -2.53, -0.61], "O250": [2.26, 2.39, 1.51], "In5": [0.94, -2.84, -2.15], "O112": [3.39, 0.64, -1.85], "In18": [3.76, -1.08], "O239": [1.87, -1.34, -3.38], "In17": [-4.29, 1.61, -0.43], "O203": [-3.68, 2.59, 1.36], "In1": [-4.25, -1.95], "O91": [-5.29, -0.15, -0.13], "O96": [2.61, 1.54, -4.5], "O120": [-3.93, 3.36], "O57": [-4.78, 0.82, -2.58], "O115": [4.77, -1.83, -2.47], "In8": [4.47, 0.36, -3.68], "In11": [1.43, -2.2, -5.17], "O102": [5.01, 3.02, 0.16], "In7": [4.02, -3.83, -3.06], "O223": [2.05, -1.17, -6.87], "In4": [-4.26, -2.08, -5.53], "O64": [5.23, 2.3, -4.6], "O79": [5.26, -0.53, -5.39], "In48": [-4.81, -6.27], "O73": [1.71, 1.45, -7.72], "In2": [3.5, -7.81], "O67": [4.59, 1.87, -7.41], "O122": [-5.19, -0.19, -8.18], "O54": [3.62, -1.63, -8.98], "O216": [3.59, 1.02, -9.93]}}, "higher_forms_without_the_electronic_search": {"r²SCAN": [{"eV_higher": 0.2, "net_spin_moment_mu_B": 1, "new_bonds_angstrom": {"In8–O64": 2.34, "In13–O174": 2.39, "In17–O57": 2.38, "In21–O251": 2.48, "In38–O225": 2.3, "In48–O122": 2.42, "O89–O251": 1.36, "Hf139–O250": 2.71}, "broken_bonds_angstrom": {"In2–O79": 2.98, "In8–O239": 3.06, "In17–O126": 2.82, "In21–O89": 3.4, "In46–O225": 3.5}}, {"eV_higher": 0.46, "net_spin_moment_mu_B": 1, "new_bonds_angstrom": {"In5–O251": 2.17, "O202–O251": 1.34}, "broken_bonds_angstrom": {"In5–O202": 2.59}}, {"eV_higher": 0.67, "net_spin_moment_mu_B": 1, "new_bonds_angstrom": {"In13–O174": 2.34, "In29–O91": 2.2, "In29–O251": 2.14, "In51–O61": 2.43, "O130–O251": 1.32, "Hf142–O251": 2.3}, "broken_bonds_angstrom": {"In13–O90": 2.68, "In18–O91": 2.64, "In24–O61": 3.14, "In29–O130": 3.03, "In51–O83": 2.78}}]}}, {"charge": "0", "formation_energy_eV": {"HSE06": 0.8, "HISS": 0.58, "r²SCAN": 0.8}, "in_HSE06": {"net_spin_moment_mu_B": 0, "atoms": [{"atom": "O251", "bonds_angstrom": {"Hf142": 2.004, "In38": 2.06, "In21": 2.238}, "bond_angles_degrees": [95.8, 110.5, 128.1], "iao_charge": -0.8}, {"atom": "In2", "bonds_angstrom": {"O54": 2.098, "O67": 2.113, "O223": 2.136, "O73": 2.246, "O216": 2.357, "O122": 2.36}, "iao_charge": 1.26, "iao_charge_in_the_clean_stack": 1.25}, {"atom": "O79", "bonds_angstrom": {"In8": 2.096, "In48": 2.113, "In4": 2.16}, "bond_angles_degrees": [99.3, 103.5, 126.8], "iao_charge": -0.82, "iao_charge_in_the_clean_stack": -0.79}, {"atom": "In8", "bonds_angstrom": {"O57": 2.082, "O79": 2.096, "O112": 2.163, "O96": 2.31, "O64": 2.335}, "iao_charge": 1.23, "iao_charge_in_the_clean_stack": 1.21}, {"atom": "O115", "bonds_angstrom": {"In1": 2.176, "In7": 2.197, "In18": 2.2}, "bond_angles_degrees": [94.7, 111.0, 134.1], "iao_charge": -0.81, "iao_charge_in_the_clean_stack": -0.81}, {"atom": "O239", "bonds_angstrom": {"In11": 2.043, "In44": 2.129, "In5": 2.139}, "bond_angles_degrees": [96.3, 118.0, 124.7], "iao_charge": -0.84, "iao_charge_in_the_clean_stack": -0.82}, {"atom": "In13", "bonds_angstrom": {"O60": 2.064, "O84": 2.083, "O185": 2.088, "O56": 2.11, "O174": 2.279}, "iao_charge": 1.18, "iao_charge_in_the_clean_stack": 1.19}, {"atom": "O90", "bonds_angstrom": {"In1": 2.108, "In38": 2.207, "Hf146": 2.257}, "bond_angles_degrees": [92.6, 93.0, 107.1], "iao_charge": -0.83, "iao_charge_in_the_clean_stack": -0.81}], "new_bonds_angstrom": {"In2–O216": 2.36, "In8–O64": 2.33, "In13–O174": 2.28, "In17–O57": 2.44, "In38–O225": 2.25, "In38–O251": 2.06, "O89–Hf145": 2.04, "O89–O191": 1.45, "Hf142–O251": 2.0}, "broken_bonds_angstrom": {"In2–O79": 2.96, "In8–O115": 2.53, "In8–O239": 3.08, "In13–O90": 2.57, "In21–O89": 5.33, "In24–O174": 2.82, "In38–O89": 2.89, "In46–O225": 3.28, "O89–Hf142": 3.74, "O129–Hf147": 3.14}, "largest_move_of_a_host_atom_angstrom": {"within 5 Å": 3.22, "beyond": 0.61}, "included_correction_for_periodic_images_eV": -0.02, "near_atoms_angstrom": {"O251": [0.0, 0.0, 0.0], "Hf142": [0.91, 0.61, 1.68], "In38": [-1.69, -1.16, -0.18], "In21": [-0.81, 1.75, -1.13], "O113": [-0.5, 2.37, 1.07], "O116": [2.69, -0.22, 1.04], "O130": [1.24, 2.22, -1.42], "O225": [-2.58, 0.61, -1.25], "O55": [-0.89, 0.16, 2.85], "O104": [0.74, -3.03], "O173": [-1.04, -2.42, -1.79], "O89": [0.15, -3.0, 1.07], "O191": [-1.2, -2.59, 1.44], "O126": [-2.93, 1.28], "In44": [1.5, 0.73, -2.93], "O202": [2.28, -2.46], "O250": [2.28, 2.31], "In5": [0.93, -2.8, -2.16], "O112": [3.36, 0.62, -1.86], "In18": [3.79, -1.07], "O239": [1.86, -1.31, -3.39], "O90": [-3.64, -2.2, -0.29], "In1": [-4.25, -1.07, -1.96], "Hf146": [-4.43, -1.15, 1.55], "O60": [4.69, -2.17, 0.94], "O96": [2.61, 1.54, -4.52], "O57": [-4.86, 0.81, -2.63], "O56": [-4.08, -3.24, 2.11], "O115": [4.78, -1.83, -2.5], "In8": [4.43, 0.35, -3.72], "In11": [1.41, -2.2, -5.18], "In7": [4.01, -3.82, -3.04], "O84": [4.39, -4.5, -0.99], "In13": [-5.32, -3.94, 0.56], "O185": [-4.32, 5.29, 0.08], "O174": [4.47, -5.45, 1.77], "O223": [2.05, -1.18, -6.88], "In4": [-4.28, -2.07, -5.55], "O64": [5.24, 2.34, -4.64], "O79": [5.22, -0.52, -5.45], "In48": [-4.81, 1.16, -6.28], "O73": [1.44, -7.73], "In2": [3.51, 0.09, -7.79], "O67": [4.6, 1.87, -7.43], "O122": [-5.18, -0.19, -8.22], "O54": [3.62, -1.63, -8.98], "O216": [3.6, 1.02, -9.95]}}, "change of HSE06's formation energy in a cell of twice the area, eV": -0.22, "higher_forms_without_the_electronic_search": {"r²SCAN": [{"eV_higher": 0.27, "net_spin_moment_mu_B": 0, "new_bonds_angstrom": {"In2–O216": 2.37, "In5–O89": 2.25, "In8–O64": 2.38, "In17–O57": 2.46, "In30–O89": 2.26, "In38–O225": 2.32, "In38–O251": 2.06, "In48–O122": 2.43, "O89–O173": 1.56, "Hf142–O251": 1.99}, "broken_bonds_angstrom": {"In2–O79": 2.91, "In8–O239": 3.11, "In21–O89": 4.04, "In38–O173": 3.07, "In46–O225": 3.34, "O89–Hf142": 4.95, "O129–Hf147": 2.95}}, {"eV_higher": 0.39, "net_spin_moment_mu_B": 0, "new_bonds_angstrom": {"In2–O216": 2.37, "In8–O64": 2.36, "In13–O174": 2.42, "In17–O57": 2.41, "In21–O251": 2.3, "In38–O225": 2.31, "Hf142–O251": 2.19}, "broken_bonds_angstrom": {"In2–O79": 2.94, "In8–O239": 3.07, "In17–O126": 2.76, "In21–O89": 3.28, "In46–O225": 3.47}}, {"eV_higher": 0.46, "net_spin_moment_mu_B": 0, "new_bonds_angstrom": {"In13–O174": 2.25, "In18–O251": 2.45, "In29–O251": 2.43, "O116–Hf141": 2.69, "O116–Hf144": 2.66, "O116–O251": 1.48, "Hf139–O250": 2.37}, "broken_bonds_angstrom": {"In13–O90": 2.76, "In18–O116": 3.71}}, {"eV_higher": 0.6, "net_spin_moment_mu_B": 0, "new_bonds_angstrom": {"In2–O216": 2.38, "In5–O251": 2.36, "In8–O64": 2.36, "In17–O57": 2.39, "In38–O225": 2.32, "In44–O251": 2.2, "In48–O122": 2.41, "O89–O251": 1.46}, "broken_bonds_angstrom": {"In2–O79": 2.92, "In8–O239": 2.97, "In46–O225": 3.43, "O129–Hf147": 2.97}}, {"eV_higher": 0.66, "net_spin_moment_mu_B": 0, "new_bonds_angstrom": {"O89–O251": 1.48, "Hf142–O251": 2.08}}, {"eV_higher": 0.8, "net_spin_moment_mu_B": 0, "new_bonds_angstrom": {"In5–O251": 2.13, "In38–O251": 2.46, "O202–O251": 1.51}}, {"eV_higher": 0.86, "net_spin_moment_mu_B": 2, "new_bonds_angstrom": {"In13–O174": 2.23, "O116–Hf144": 2.25, "O116–Hf150": 2.38, "Hf142–O251": 2.2, "Hf153–O251": 2.19}, "broken_bonds_angstrom": {"In13–O90": 2.83, "In18–O116": 4.21}}]}}, {"charge": "−1", "formation_energy_eV": {"HSE06": 2.99, "HISS": 3.4, "r²SCAN": 1.87}, "in_HSE06": {"net_spin_moment_mu_B": 1, "atoms": [{"atom": "O251", "bonds_angstrom": {"Hf153": 2.117, "Hf142": 2.175, "In18": 2.176}, "bond_angles_degrees": [98.6, 100.6, 154.6], "iao_charge": -0.8}, {"atom": "O206", "bonds_angstrom": {"Hf150": 2.107, "Hf144": 2.127, "Hf153": 2.266}, "bond_angles_degrees": [93.5, 101.8, 102.7], "iao_charge": -0.61, "iao_charge_in_the_clean_stack": -0.72}, {"atom": "O116", "bonds_angstrom": {"Hf144": 2.123, "Hf153": 2.185, "Hf150": 2.238, "Hf141": 2.393, "Hf142": 2.548}, "iao_charge": -0.58, "iao_charge_in_the_clean_stack": -0.78}, {"atom": "In13", "bonds_angstrom": {"O185": 2.07, "O60": 2.07, "O56": 2.083, "O84": 2.11, "O174": 2.195}, "iao_charge": 1.18, "iao_charge_in_the_clean_stack": 1.19}, {"atom": "O90", "bonds_angstrom": {"In38": 2.097, "In1": 2.113, "Hf146": 2.224}, "bond_angles_degrees": [105.0, 107.7, 109.9], "iao_charge": -0.84, "iao_charge_in_the_clean_stack": -0.81}, {"atom": "In18", "bonds_angstrom": {"O112": 2.075, "O60": 2.105, "O202": 2.108, "O251": 2.176, "O115": 2.182, "O91": 2.356}, "iao_charge": 1.2, "iao_charge_in_the_clean_stack": 1.2}, {"atom": "In24", "bonds_angstrom": {"O107": 2.032, "O202": 2.081, "O68": 2.132, "O84": 2.161, "O174": 2.458}, "iao_charge": 1.21, "iao_charge_in_the_clean_stack": 1.22}, {"atom": "O61", "bonds_angstrom": {"In5": 2.126, "In7": 2.255, "In12": 2.312, "In51": 2.371}, "bond_angles_degrees": [90.7, 94.8, 100.7, 101.5, 121.6, 138.8], "iao_charge": -0.83, "iao_charge_in_the_clean_stack": -0.83}], "new_bonds_angstrom": {"In13–O174": 2.2, "In18–O251": 2.18, "In51–O61": 2.37, "O116–Hf141": 2.39, "O116–Hf144": 2.12, "Hf142–O251": 2.18, "Hf153–O251": 2.12}, "broken_bonds_angstrom": {"In13–O90": 3.02, "In18–O116": 4.41, "In24–O61": 3.06, "In51–O83": 2.84, "O129–Hf147": 2.94}, "largest_move_of_a_host_atom_angstrom": {"within 5 Å": 2.27, "beyond": 0.53}, "hirshfeld_spins": {"O206": 0.45, "O116": 0.43}, "hyperfine_couplings_MHz": [{"atom": "O116", "isotope": "O-17", "isotropic": -32.3, "principal_values": [-194.9, 48.8, 49.1]}, {"atom": "O206", "isotope": "O-17", "isotropic": -29.8, "principal_values": [-188.6, 49.2, 50.1]}, {"atom": "O250", "isotope": "O-17", "isotropic": -15.4, "principal_values": [-50.7, 2.1, 2.5]}, {"atom": "Hf144", "isotope": "Hf-177", "isotropic": -25.8, "principal_values": [-26.5, -25.9, -25.0]}], "localised_orbitals": [{"eV": 2.59, "spin": "down", "filling": 0.0, "share_on_the_near_atoms": 0.9, "largest_shares": {"O206": 0.4, "O116": 0.39, "O250": 0.09}}], "included_correction_for_periodic_images_eV": 0.01, "near_atoms_angstrom": {"O89": [-0.16, -0.03, 0.07], "Hf142": [0.85, 0.66, 1.73], "In38": [-1.32, -1.66, -0.19], "In21": [-0.89, 1.61], "O113": [-0.56, 1.09], "O130": [1.2, 2.03, -1.36], "O251": [2.6, -0.24, 0.83], "O55": [-0.98, 0.15, 2.83], "O104": [-0.49, 0.4, -2.93], "O191": [-0.86, -2.77, 1.48], "O126": [-3.07, 0.37, 1.18], "In44": [1.5, -3.0], "O173": [-0.87, -2.76, -1.87], "O225": [-2.88, 1.01, -1.63], "O250": [2.14, 2.34, 1.44], "O202": [2.13, -2.7, -0.73], "O112": [3.29, 0.41, -1.9], "O90": [-3.39, -1.99, -0.36], "In18": [3.69, -1.27, -0.75], "In5": [1.08, -3.05, -2.42], "O116": [3.0, 0.78, 3.08], "Hf153": [3.41, -1.28, 2.49], "O68": [2.34, -3.31, 2.07], "In12": [1.16, 4.11, -1.9], "In1": [-4.16, -0.9, -1.99], "Hf146": [-4.36, 1.44], "O107": [1.2, 4.99, 0.03], "Hf150": [1.66, 0.44, 4.84], "In24": [2.5, -4.47, 0.29], "O60": [4.69, -2.12, 0.9], "Hf141": [2.57, 3.12, 3.36], "O91": [-5.33, -0.08, -0.29], "O56": [-4.08, -3.19, 1.97], "O115": [4.75, -2.05, -2.5], "O206": [3.51, -0.53, 4.63], "O61": [2.05, -4.91, -2.71], "O84": [4.27, -4.57, -0.95], "Hf144": [4.83, 1.07, 4.13], "In7": [4.08, -4.01, -3.1], "In13": [-5.44, -3.97, 0.61], "O185": [-4.44, 5.28, 0.14], "O174": [4.28, -5.35, 1.74], "In51": [1.34, -5.45, -4.9]}}, "higher_forms_without_the_electronic_search": {"HSE06": [{"eV_higher": 0.17, "net_spin_moment_mu_B": 1, "new_bonds_angstrom": {"In13–O174": 2.18, "In18–O251": 2.3, "O116–Hf141": 2.32, "O116–Hf144": 2.27, "O116–Hf150": 2.41, "Hf139–O250": 2.47, "Hf142–O251": 2.19, "Hf153–O251": 2.26}, "broken_bonds_angstrom": {"In13–O90": 3.04, "In18–O116": 4.15}}], "r²SCAN": [{"eV_higher": 0.12, "net_spin_moment_mu_B": 1, "new_bonds_angstrom": {"In13–O174": 2.22, "In18–O251": 2.26, "In29–O251": 2.48, "O116–Hf141": 2.31, "O116–Hf144": 2.27, "O116–Hf150": 2.42, "Hf139–O250": 2.43, "Hf142–O251": 2.2, "Hf153–O251": 2.28}, "broken_bonds_angstrom": {"In13–O90": 2.87, "In18–O116": 4.17}}]}}, {"charge": "−2", "formation_energy_eV": {"HSE06": 4.25, "HISS": 5.08, "r²SCAN": 2.5}, "in_HSE06": {"net_spin_moment_mu_B": 0, "atoms": [{"atom": "O251", "bonds_angstrom": {"In18": 2.169, "Hf153": 2.19, "Hf142": 2.203, "In29": 2.391}, "bond_angles_degrees": [90.5, 91.3, 97.4, 98.6, 137.3, 154.3], "iao_charge": -0.81}, {"atom": "In13", "bonds_angstrom": {"O185": 2.064, "O60": 2.068, "O56": 2.097, "O84": 2.114, "O174": 2.21}, "iao_charge": 1.17, "iao_charge_in_the_clean_stack": 1.19}, {"atom": "O90", "bonds_angstrom": {"In38": 2.101, "In1": 2.114, "Hf146": 2.226}, "bond_angles_degrees": [104.3, 109.9, 111.0], "iao_charge": -0.84, "iao_charge_in_the_clean_stack": -0.81}, {"atom": "In18", "bonds_angstrom": {"O112": 2.081, "O60": 2.111, "O202": 2.112, "O251": 2.169, "O115": 2.201, "O91": 2.327}, "iao_charge": 1.2, "iao_charge_in_the_clean_stack": 1.2}, {"atom": "O116", "bonds_angstrom": {"Hf144": 2.137, "Hf141": 2.216, "Hf150": 2.246, "Hf153": 2.278, "Hf142": 2.434}, "iao_charge": -0.78, "iao_charge_in_the_clean_stack": -0.78}, {"atom": "In24", "bonds_angstrom": {"O107": 2.033, "O202": 2.081, "O68": 2.131, "O84": 2.18, "O174": 2.337}, "iao_charge": 1.21, "iao_charge_in_the_clean_stack": 1.22}, {"atom": "O61", "bonds_angstrom": {"In5": 2.122, "In7": 2.237, "In51": 2.319, "In12": 2.354}, "bond_angles_degrees": [90.2, 95.4, 101.7, 103.4, 120.4, 138.4], "iao_charge": -0.83, "iao_charge_in_the_clean_stack": -0.83}, {"atom": "In39", "bonds_angstrom": {"O226": 2.044, "O117": 2.125, "O58": 2.154, "O125": 2.262, "O97": 2.263}, "iao_charge": 1.25, "iao_charge_in_the_clean_stack": 1.26}], "new_bonds_angstrom": {"In13–O174": 2.21, "In18–O251": 2.17, "In29–O251": 2.39, "In51–O61": 2.32, "O116–Hf141": 2.22, "O116–Hf144": 2.14, "O116–Hf150": 2.25, "Hf139–O250": 2.33, "Hf142–O251": 2.2, "Hf153–O251": 2.19}, "broken_bonds_angstrom": {"In13–O90": 3.03, "In18–O116": 4.38, "In24–O61": 3.13, "In39–O109": 2.67, "In51–O83": 2.86, "Hf139–O224": 2.85}, "largest_move_of_a_host_atom_angstrom": {"within 5 Å": 2.25, "beyond": 0.55}, "included_correction_for_periodic_images_eV": 0.09, "near_atoms_angstrom": {"O89": [-0.12, -0.09, 0.06], "Hf142": [0.82, 0.67, 1.78], "In21": [-0.92, 1.56], "In38": [-1.29, -1.7, -0.19], "O113": [-0.71, 0.99], "O130": [1.16, 2.01, -1.41], "O251": [2.62, -0.16, 0.82], "O55": [-1.02, 0.15, 2.81], "O104": [0.36, -2.94], "O191": [-0.82, -2.83, 1.45], "O250": [1.78, 2.56, 1.33], "O126": [-3.14, 0.42, 1.2], "In44": [1.48, -3.02], "O173": [-0.86, -2.82, -1.87], "O225": [-2.93, -1.6], "O202": [2.14, -2.69, -0.75], "In29": [3.05, 1.9, -0.3], "O112": [3.28, 0.42, -1.92], "O90": [-3.37, -1.97, -0.35], "In18": [3.69, -1.25, -0.73], "In5": [1.09, -3.05, -2.44], "O116": [2.92, 0.95, 2.98], "Hf153": [3.4, -1.24, 2.56], "O68": [2.31, -3.3, 2.08], "In1": [-4.15, -0.87, -1.98], "In12": [4.1, -1.95], "Hf146": [-4.37, 1.44], "In24": [2.51, -4.44, 0.3], "Hf150": [0.41, 4.8], "O107": [1.22, 5.03, -0.08], "Hf141": [2.52, 3.1, 3.34], "O60": [4.68, -2.11, 0.92], "O91": [-5.34, -0.09, -0.29], "O56": [-4.03, -3.2, 1.97], "O115": [4.74, -2.04, -2.49], "O97": [-2.96, 1.28, -4.95], "O61": [2.07, -4.9, -2.76], "O117": [-0.37, 1.62, -5.94], "O84": [4.28, -4.55, -0.96], "Hf144": [4.7, 4.16], "In7": [4.1, -4.01, -3.09], "O226": [-2.87, 3.92, -4.46], "In13": [-5.43, -3.96, 0.61], "O185": [-4.45, 5.26, 0.23], "O174": [4.19, -5.33, 1.66], "In39": [-1.98, 3.0, -6.05], "In51": [1.37, -5.43, -4.91], "O125": [-3.33, 1.92, -7.52], "O58": [-2.26, 4.39, -7.68]}}, "change of HSE06's formation energy in a cell of twice the area, eV": 0.06}], "to_add_to_HSE06's_formation_energies_eV": {"with O from amorphous In₂O₃ that is in equilibrium with the element In": 2.47}, "agreement_of_the_functionals": {"formation_energies_of_one_sign": "4 of 5"}, "run_times": ["r²SCAN relaxation in our DFT code, 22 runs (250 to 251 atoms): 114 to 1,734 s each on 16 vCPUs (AMD EPYC, Intel Xeon).", "search of the defect's forms with the learned potential PET-MAD, 2 runs (251 atoms): 383 to 683 s each on 16 vCPUs (Intel Xeon).", "r²SCAN single point with a search for lower states in our DFT code, 8 runs (250 to 251 atoms): 163 to 425 s each on 32 vCPUs (AMD EPYC, Intel Xeon).", "r²SCAN rough single points on the proposed forms in our DFT code, 8 runs (251 atoms): 154 to 478 s each on 16 vCPUs (AMD EPYC, Intel Xeon, Intel Xeon 6975P-C).", "r²SCAN relaxation in our DFT code, 19 runs (250 to 251 atoms): 15 to 43 s each on one H100.", "relaxations with a learned potential, and not DFT, 8 runs (251 atoms): 10 to 20 s each on one shared H100.", "HSE06 relaxation in our DFT code (250 atoms): 29 s on one H200.", "HSE06 single point with a search for lower states in our DFT code (250 atoms): 55 s on one H200.", "HSE06 relaxation in our DFT code, 9 runs (251 atoms): 561 to 3,250 s each on 32 vCPUs (AMD EPYC, Intel Xeon).", "HSE06 single point with a search for lower states in our DFT code, 10 runs (251 atoms): 57 to 437 s each on one H100.", "HISS single point with a search for lower states in our DFT code, 5 runs (251 atoms): 70 to 94 s each on one H100.", "HISS single point with a search for lower states in our DFT code (250 atoms): 83 s on one H200.", "TASK single point with a search for lower states in our DFT code, 5 runs (251 atoms): 17 to 21 s each on one H100.", "TASK single point with a search for lower states in our DFT code (250 atoms): 154 s on 32 vCPUs (AMD EPYC).", "HSE06 relaxation in our DFT code (500 atoms): 877 s on 60 vCPUs (Intel Xeon).", "HSE06 relaxation in our DFT code, 5 runs (501 atoms): 83 to 245 s each on one H100."]}